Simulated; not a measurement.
{"formula": "CrPt3", "space_group": "Pm-3m", "property": "relaxed structure and ground state", "method": {"name": "r²SCAN0", "program": "dft", "in_general": "The crystal is relaxed with density functional theory in a plane-wave PAW code, using r²SCAN0, a hybrid of r²SCAN with a quarter of exact exchange, with spin. DFT starts from a learned potential's guess (PET-MAD or PET-OMat) where that lies near the starting structure, and from the starting structure too where the guess goes far. A few collinear magnetic orders are tried wherever a moment survives, and the relaxation keeps the starting symmetry unless such an order lowers it. All this is at 0 K, for perfectly ordered crystals, without zero-point energy, spin–orbit coupling, a Hubbard U or long-range dispersion forces. Here r²SCAN relaxes each crystal first and searches its magnetic orders. r²SCAN0 then relaxes it again on a coarser k-mesh, and its energy is corrected to the usual mesh by the change that r²SCAN shows between the two. In HSE06, where we tested it, that leaves an error of about 2 meV per atom in an insulator, and up to 20 in a metal. Where both functionals give a crystal no moments and a gap of over 0.15 eV, and r²SCAN shows that the coarser mesh displaces its structure, that is corrected in the same way."}, "notes": ["r²SCAN0 began from r²SCAN's result, and ran on a coarser k-mesh. Its energy is corrected to the usual mesh by the change that r²SCAN shows between the two, which in a metal leaves it uncertain by 5 to 20 meV per atom."], "caution": "Some of these results are doubtful; see the notes after them.", "values": {"volume_Å3_per_atom": 14.84, "density_g_per_cm3": 17.82, "formation_energy_eV_per_atom": -0.379, "band_gap_eV": 0.0, "magnetic_order": "antiferromagnetic", "net_spin_moment_μB_per_formula_unit": 0.0, "largest_atomic_spin_moment_μB": 3.37}, "structure": {"cell": {"a": 3.901}, "sites": [["Cr", "1a", 0, 0, 0], ["Pt", "3c", 0, 0.5, 0.5]], "relaxed_in": "r²SCAN0", "starting_structure": "a measured one from the Crystallography Open Database", "before_relaxation": {"space_group": "Pm-3m", "cell": {"a": 3.873}, "sites": [["Cr", "1a", 0, 0, 0], ["Pt", "3c", 0, 0.5, 0.5]]}}, "measured": ["Measured at an unlisted temperature: a = 3.873 Å (Bronger and Klemm, Zeitschrift für anorganische und allgemeine Chemie 319, 58, 1962; COD 1524103). The relaxed volume is 2.2% larger."], "notes_on_the_results": {"notes": ["Relaxed CrPt₃: space group Pm-3m, 4 atoms in the primitive cell, 14.84 Å³ per atom, 17.82 g/cm³", "Neighbours: Cr has 12 Pt at 2.76 Å [cuboctahedron]. Pt has 4 Cr at 2.76 Å and 8 Pt at 2.76 Å [cuboctahedron]. The shortest Cr–Cr distance is 3.90 Å.", "Formation energy: −0.379 eV per atom, from antiferromagnetic bcc Cr (space group Im-3m) and fcc Pt (space group Fm-3m, ferromagnetic in the lowest state that our search found in r²SCAN0, unlike the real metal).", "Magnetism: antiferromagnetic, with no net moment. Spins are opposed in 1/6 of the Cr–Cr pairs at 3.90 Å and in 1/3 at 5.52 Å. The spins form (100) layers 3.9 Å apart, two up and two down. The moments within atomic spheres, whose radii are about 0.4 of each atom's shortest bond and so grow with it, are Cr ±3.37; Pt ±0.39, ±0.31 and 0.01 μB. r²SCAN searched the magnetic orders from five collinear starts, and its best with opposed spins was then relaxed in r²SCAN0, as were parallel spins. In r²SCAN0 it lies 305 meV per Cr below them, give or take 80 on these k-meshes. In r²SCAN itself, the best order with opposed spins lies 3.1 meV per Cr below parallel spins.", "The d or f electrons can settle in several states. Started with a U on them, they end 42 meV per atom lower than from the usual start, before r²SCAN0 moves any atom, and that state is given. The U itself isn't in the result. In a magnetic alloy or element, r²SCAN0 has several states of the d orbitals, and one of lower symmetry may lie below this one. In our tests in HSE06 one did in four of eight such metals, by 0.04 to 0.21 eV per atom. Opposed spins can themselves lower the symmetry and reach such a state, so the difference between the two orders may be off by as much.", "This state strains the crystal by up to 0.6% and shifts atoms by up to 0.01 Å, which is averaged out in the structure above.", "r²SCAN had relaxed the crystal to 14.82 Å³ per atom.", "Band gap (r²SCAN0): none, so it is a metal."], "on_the_method": {"caveats": ["The U itself isn't in the result. In a magnetic alloy or element, r²SCAN0 has several states of the d orbitals, and one of lower symmetry may lie below this one. In our tests in HSE06 one did in four of eight such metals, by 0.04 to 0.21 eV per atom. Opposed spins can themselves lower the symmetry and reach such a state, so the difference between the two orders may be off by as much."]}}, "run_times": {"this_calculation": ["r²SCAN single point, 12 runs (spin-polarised): from 5 s (4 atoms, 128 k-points) to 39 s (8 atoms, 432 k-points, light settings) on 4 vCPUs (Intel Xeon), summing to 3.8 min.", "r²SCAN single point, 4 runs (16 atoms, spin-polarised): from 14 s (256 k-points, light settings) to 27 s (864 k-points) on 16 vCPUs (AMD EPYC), summing to 73 s.", "r²SCAN relaxation, 2 runs (spin-polarised, 4 steps): 9 s (4 atoms, 686 k-points) and 9 s (8 atoms, 7×7×7 k-mesh) on 4 vCPUs (Intel Xeon).", "r²SCAN relaxation, 2 runs (spin-polarised): 6 s (4 atoms, 3,456 k-points, 4 steps) and 44 s (16 atoms, 196 k-points, 5 steps) on 16 vCPUs (AMD EPYC).", "r²SCAN relaxation (8 atoms, 7×7×7 k-mesh, spin-polarised, 5 steps): 36 s on 16 vCPUs (AMD EPYC).", "r²SCAN single point, 2 runs (8 atoms, 9×9×9 k-mesh, spin-polarised): 15 to 27 s each on 16 vCPUs.", "r²SCAN0 single point, 2 runs (16 atoms, 128 k-points, spin-polarised): 13 to 16 min each on 32 vCPUs (AMD EPYC).", "r²SCAN0 single point, 2 runs (4 atoms, 8×8×8 k-mesh, spin-polarised): 2.7 to 5.2 min each on 16 vCPUs (AMD EPYC).", "r²SCAN0 relaxation (16 atoms, 128 k-points, spin-polarised, 5 steps): 60 min on 32 vCPUs (Intel Xeon).", "r²SCAN0 relaxation (4 atoms, 8×8×8 k-mesh, spin-polarised, 4 steps): 5.9 min on 16 vCPUs (Intel Xeon).", "Together these used 52 vCPU-hours."]}}